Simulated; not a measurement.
{"formula": "C10H9F3N2O", "space_group": "P2_1", "property": "Bader charges", "method": {"name": "r²SCAN+rVV10, with Bader's analysis of the density", "program": "our DFT code", "known_error": "In our tests on over 100 crystals, our DFT code's and VASP's mean charges of an element differed by 0.01 e in the median, and by about 0.3 e at most, in perchlorates, where our DFT code's match a calculation with all the electrons."}, "notes": ["Sites are numbered by element in the order of the structure's list, and are given only where an element's atoms differ by 0.05 e or more.", "A Bader charge is not an oxidation state: in a salt it's usually smaller, and in an alloy it also counts how the atoms share the space.", "Our own script averages the atoms' charges, and gives any maximum of the density on a bond between two like atoms of a non-metal or metalloid to those atoms.", "The remaining notes are on the crystal's structure and ground state.", "In a crystal of molecules, the gap in r²SCAN+rVV10 was typically 35 to 45% narrower than by G₀W₀ in our tests."], "structure": {"cell": {"a": 9.002, "b": 5.303, "c": 10.361, "beta": 110.46}, "sites": [["C", "2a", 0.1515, 0, 0.0376], ["C", "2a", 0.1627, 0.9438, 0.9104], ["C", "2a", 0.1985, 0.6981, 0.4013], ["C", "2a", 0.2063, 0.7826, 0.6481], ["C", "2a", 0.2361, 0.2015, 0.1144], ["C", "2a", 0.2596, 0.088, 0.8584], ["C", "2a", 0.2749, 0.0184, 0.7284], ["C", "2a", 0.2978, 0.7739, 0.5487], ["C", "2a", 0.3308, 0.3489, 0.0627], ["C", "2a", 0.3436, 0.2924, 0.9364], ["H", "2a", 0.077, 0.8848, 0.0763], ["H", "2a", 0.0791, 0.8052, 0.5936], ["H", "2a", 0.0964, 0.7856, 0.8517], ["H", "2a", 0.2299, 0.2428, 0.2148], ["H", "2a", 0.2241, 0.6124, 0.7107], ["H", "2a", 0.3959, 0.5069, 0.1222], ["H", "2a", 0.4071, 0.4604, 0.6358], ["H", "2a", 0.4217, 0.4032, 0.8991], ["H", "2a", 0.4372, 0.0698, 0.515], ["O", "2a", 0.4325, 0.6173, 0.5952], ["N", "2a", 0.3433, 0.0339, 0.5458], ["N", "2a", 0.3509, 0.1508, 0.6668], ["F", "2a", 0.0694, 0.844, 0.3471], ["F", "2a", 0.1482, 0.4582, 0.3956], ["F", "2a", 0.2852, 0.7155, 0.3191]], "relaxed_in": "r²SCAN+rVV10", "starting_structure": "a measured one from the Crystallography Open Database"}, "values": {"mean_charges_e": {"C": 0.32, "H": 0.18, "O": -1.18, "N": -0.79, "F": -0.68}, "charges_of_unlike_sites_e": {"C1": -0.03, "C2": -0.04, "C3": 1.86, "C4": -0.03, "C5": -0.03, "C6": 0.0, "C7": 0.63, "C8": 0.95, "C9": -0.03, "C10": -0.05, "H1": 0.06, "H2": 0.08, "H3": 0.05, "H4": 0.07, "H5": 0.07, "H6": 0.07, "H7": 0.63, "H8": 0.06, "H9": 0.48, "N1": -0.74, "N2": -0.84}, "mean_basin_volumes_Å3": {"C": 9.3, "H": 5.6, "O": 15.9, "N": 12.9, "F": 15.1}}, "ground_state": {"method": "r²SCAN+rVV10", "program": "our DFT code", "energy_above_hull_meV_per_atom": 319, "magnetic_order": "none"}, "notes_on_the_results": {"notes": ["The remaining notes are on the crystal's structure and ground state.", "Its volume ends 5% smaller than in the measured structure from which it began. The calculation leaves out thermal and zero-point expansion."]}, "run_times": {"this_property": ["Our DFT code, r²SCAN+rVV10 single point with Bader charges (50 atoms, 96 k-points): 21 s on 16 vCPUs (AMD EPYC)."]}}